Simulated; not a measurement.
{"formula": "Zr6MnBi2", "space_group": "P-62m", "property": "magnetic moments under pressure", "method": {"name": "r²SCAN, from cells of slightly less and more volume with the shape and atoms relaxed, at 0 K", "program": "dft", "known_error": "In our tests of r²SCAN on three strongly magnetic metals, the net moment's fall with pressure was within 12% of the measured one in two of them, but three times too small in YFe₂, and in 29 crystals whose d ln m/d ln V was 1 or more, another meta-GGA found no magnetic order in half, and typically differed by a factor of two in the rest."}, "notes": ["The values leave out spin–orbit coupling.", "The remaining notes are on the crystal's structure and ground state.", "r²SCAN can give a metal moments that are too large, or that the real one lacks, and can choose the wrong order."], "structure": {"cell": {"a": 7.86, "c": 3.814}, "sites": [["Zr", "3f", 0.3935, 0, 0], ["Zr", "3g", 0.7616, 0, 0.5], ["Mn", "1a", 0, 0, 0], ["Bi", "2d", "1/3", "2/3", 0.5]], "relaxed_in": "r²SCAN", "starting_structure": "a calculated one from the Materials Project"}, "values": {"log_moment_slope_with_log_volume": 1.54, "hydrostatic_bulk_modulus_GPa": 96.1}, "ground_state": {"method": "r²SCAN", "program": "dft", "energy_above_hull_meV_per_atom": 0, "magnetic_order": "antiferromagnetic"}, "notes_on_the_results": {"notes": ["With 2% less and more volume (steps of 0.02 in ln V), and the shape and atoms relaxed, in the same magnetic order, the pressure changes by +2.01 and −1.83 GPa, which is a bulk modulus of 96.1 GPa. Each 1% of volume changes a by 0.22% and c by 0.56%.", "The integral of the spin density's size, which is 0.50 μB per atom, changes by −3.16% when squeezed and by +3.01% when stretched, so d ln m/d ln V is 1.54."]}, "run_times": {"this_property": ["r²SCAN relaxation in a fixed cell, 8 runs (18 atoms, 240 k-points, spin-polarised): from 69 s (2 steps) to 1.7 min (3 steps) on 16 vCPUs (AMD EPYC), summing to 11 min."]}}